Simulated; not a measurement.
{"formula": "Cs3Bi2Cl9", "space_group": "P-3m1", "property": "relaxed structure and formation energy", "method": {"name": "r²SCAN+rVV10", "program": "dft", "known_error": "On compounds with a large volume per atom in our tests, it missed measured formation enthalpies by 0.06 eV per atom and volumes by 1.7% on average. Its competing phases and elements may have used any of our builds. Put on one zero, their energies agreed within 0.13 meV per atom in nine of ten, but about one magnetic run in fifty ended in another state."}, "notes": ["A learned potential took the relaxation's first steps, and DFT finished it. No distortion of lower symmetry was looked for, except any that an order of spins or orbitals brings, so the crystal may be unstable against one.", "The values with spin–orbit coupling rest on a further run, with no atom moved. All the others leave it out. In our tests on four compounds of Pb, formation energies lay 0.12 eV per atom below measured enthalpies on average without the coupling, and 0.03 below with it.", "The hull is built from a list of measured and predicted phases of these elements, in the same method. Most of those were relaxed by a learned potential and then loosely by DFT, which in a few left the potential's cell as it was.", "Without spin–orbit coupling, which lowers free atoms of Tl, Pb, Bi and Po, the cohesive energy is too high.", "A label such as Cs1 counts that element's sites, in the structure's order.", "The formation energy is relative to bcc Cs, rhombohedral Bi and Cl₂ molecules.", "Without spin–orbit coupling, the gap in r²SCAN+rVV10 of a compound of Pb, Bi or Po can be far wider than the real one, as it is in PbTe and Bi₂Te₃.", "With spin–orbit coupling a gap in r²SCAN+rVV10 is usually too narrow, so it needn't be nearer the real one than the gap without."], "values": {"formation_energy_eV_per_atom": -1.794, "energy_above_hull_meV_per_atom": 0, "cohesive_energy_eV_per_atom": 3.17, "band_gap_eV": 3.38, "gap_is_direct": true, "least_direct_gap_eV": 3.38, "density_g_per_cm3": 4.08, "volume_Å3_per_atom": 33.01, "magnetic_order": "none", "formation_energy_with_spin_orbit_eV_per_atom": -1.734, "band_gap_with_spin_orbit_eV": 2.31, "least_direct_gap_with_spin_orbit_eV": 2.45, "dimensions_of_bonding": 3, "is_polar": false, "nearest_neighbours_Å": {"Bi–Cl": 2.58, "Cs–Cl": 3.73}, "neighbours": {"Cs1": "12 Cl (6 at 3.77 and 6 at 3.85 Å) [CsCl₁₂ cuboctahedron]", "Cs2": "12 Cl (3 at 3.73, 6 at 3.77 and 3 at 3.85 Å) [CsCl₁₂ cuboctahedron]", "Bi": "6 Cl (3 at 2.58 and 3 at 2.82 Å) [BiCl₆ octahedron, angles 84 to 94°]", "Cl1": "2 Bi at 2.82 Å (180° apart) and 4 Cs (2 at 3.77 and 2 at 3.85 Å)", "Cl2": "1 Bi at 2.58 Å and 4 Cs (1 at 3.73, 2 at 3.77 and 1 at 3.85 Å)"}, "lowest_mixture_of_other_formulas": [{"formula": "Cs2BiCl5", "space_group": "Pnma", "share_of_atoms": 0.762, "formation_energy_eV_per_atom": -1.87, "structure_is_by_analogy": true}, {"formula": "CsBi2Cl7", "space_group": "Pnma", "share_of_atoms": 0.238, "formation_energy_eV_per_atom": -1.507, "structure_is_by_analogy": true}], "energy_above_that_mixture_meV_per_atom": -10}, "measured": ["Measured on Cs3Bi2Cl9 (Pnma): density 3.848 g/cm³ (298 K).", "Measured on Cs3Bi2Cl9 (Pnma): optical gap 3.28 eV (the energy of the exciton peak, at room temperature, by spectroscopic ellipsometry, on a single crystal).", "Measured on Cs3Bi2Cl9 (Pnma): smallest direct gap 4.42 eV (295 K, continuum onset)."], "structure": {"cell": {"a": 7.546, "c": 9.373}, "sites": [["Cs", "1a", 0, 0, 0], ["Cs", "2d", "1/3", "2/3", 0.339], ["Bi", "2d", "1/3", "2/3", 0.8084], ["Cl", "3e", 0.5, 0, 0], ["Cl", "6i", 0.1663, 0.8337, 0.661]], "relaxed_in": "r²SCAN+rVV10", "before_relaxation": {"source": "a calculated one from the Materials Project", "space_group": "P321", "cell": {"a": 7.689, "c": 9.5}, "sites": [["Cs", "1a", 0, 0, 0], ["Cs", "2d", "1/3", "2/3", 0.3405], ["Bi", "2d", "1/3", "2/3", 0.8134], ["Cl", "3e", 0.4824, 0, 0], ["Cl", "6g", 0.1623, 0.8215, 0.6651]]}}, "notes_on_the_results": {"notes": ["The crystal's relaxation began in space group P321 with 14 atoms in the primitive cell, and ended within 0.03 Å of the higher symmetry of space group P-3m1.", "Through its 6 Cl, Bi shares corners with 3 Bi (Bi–Cl–Bi 180°). That count leaves out Cs.", "Another structure of this formula, one from the Materials Project in space group Pnma, lies 4 meV per atom below the crystal, which counts as a tie, and its volume is about 2% smaller.", "The relaxed crystal is itself among the listed phases, one built by analogy.", "No moments survive from a start with parallel spins.", "The band gap is direct, at Γ."]}, "run_times": {"relaxation_and_ground_state": ["r²SCAN+rVV10 single point, 2 runs (14 atoms, 18 k-points): 11 s and 22 s (spin-polarised) on 4 vCPUs (AMD EPYC).", "r²SCAN+rVV10 relaxation (14 atoms, 18 k-points, 8 steps): 48 s on 4 vCPUs (AMD EPYC).", "r²SCAN+rVV10 relaxation (14 atoms, 100 k-points, 2 steps): 13 s on 16 vCPUs (AMD EPYC).", "r²SCAN+rVV10 single point with band energies (14 atoms, 18 k-points, bands at 24 k-points): 11 s on 16 vCPUs (AMD EPYC).", "r²SCAN+rVV10 single point with band energies (14 atoms, 18 k-points, bands at 14 k-points): 19 s on 4 vCPUs (AMD EPYC).", "r²SCAN+rVV10+SOC single point with band energies, 2 runs (14 atoms, 18 k-points): 16 s (bands at 9 k-points) and 17 s (with a search for the band edges over many further k-points) on 16 vCPUs (AMD EPYC).", "Together these used 22 vCPU-minutes."]}}